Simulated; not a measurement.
{"formula": "LaCuOSe", "space_group": "P4/nmm", "property": "self-trapping of a carrier as a small polaron", "of": {"carrier": "electron"}, "method": {"name": "r²SCAN supercell at one k-point, searched from several distortions in PBEsol, with the carrier's self-interaction avoided by taking its energy from an orbital of the distorted, neutral cell and its forces from a run with a twentieth of it", "program": "VASP 6.6.1, with our DFT code for the permittivities", "known_error": "In 34 cases in oxides and halides, of which only three were free holes, it agreed with measurement on whether a carrier traps itself."}, "notes": ["The remaining notes are on the crystal's structure and ground state.", "r²SCAN puts Cu's and Ag's filled d levels too high, so such a compound's gap is typically 0.6 to 1.1 eV too narrow, and can close."], "structure": {"origin_choice": 2, "cell": {"a": 4.057, "c": 8.815}, "sites": [["La", "2c", 0.25, 0.25, 0.3596], ["Cu", "2a", 0.75, 0.25, 0], ["O", "2b", 0.75, 0.25, 0.5], ["Se", "2c", 0.25, 0.25, 0.8331]], "relaxed_in": "r²SCAN", "starting_structure": "a measured one from the Crystallography Open Database"}, "values": {"trapping_energy_eV": 0.0}, "ground_state": {"method": "r²SCAN", "program": "our DFT code", "energy_above_hull_meV_per_atom": 0, "magnetic_order": "none"}, "notes_on_the_results": {"notes": ["The supercell has 64 atoms, and its images lie 11.5 Å apart. In that cell, at one mean-value k-point, away from Γ, VASP relaxed three starting distortions with PBEsol, in which none bound the electron, and then the likeliest of them with r²SCAN. In r²SCAN, at that k-point, the undistorted cell's lowest empty orbital is 67% on La, 22% on Cu and 8% on Se, counting only what lies within spheres about the atoms, which would miss much of it if it is s-like.", "No self-trapped electron was found. From the likeliest starting structure it spread too far to count as localised in both functionals, even when the forces that it exerts on the atoms were artificially increased. So the trapping energy is given as 0. A large polaron, wider than the cell, isn't ruled out.", "A starting distortion around a single atom was calculated for La and Cu, and for no other element. Much of the conduction-band bottom lies on La, whose 4f levels r²SCAN puts too low, so the result is less certain than usual."]}, "run_times": {"this_property": ["Our DFT code, r²SCAN single point (8 atoms, 64 k-points): 8 s on 4 vCPUs (AMD EPYC).", "Our DFT code, r²SCAN DFPT Γ-point phonons, permittivity and Born charges with their ground state (8 atoms, 100 k-points, further k-points of its own for the field's response): 32 s on 16 vCPUs (AMD EPYC).", "pydefect, finite-size charge corrections: 4 s on 4 vCPUs (AMD EPYC)."]}}